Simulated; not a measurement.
{"formula": "Cu2Au4GaSb", "space_group": "R-3m", "property": "optical response and colour of a metal", "method": {"name": "r²SCAN", "program": "dft", "known_error": "In our tests on 21 metals, its reflectance near 633 nm missed the measured one by 4 percentage points in the median, but by 19 to 28 in copper, TiN and AuAl₂, and in an earlier test by 38 in VN."}, "notes": ["The spectrum is that of independent particles, without local fields or spin–orbit coupling. The free electrons' damping isn't calculated, but taken as 0.1 eV. The transitions between bands are smeared by 0.1 eV, and their lifetimes, which would smooth peaks and dips, are left out.", "A reflectance is a flat surface's at normal incidence, and the colour is that of its mirror reflection in daylight. They and ε are means over polarisations. The film is free-standing and has that mean ε, and the sunlight is AM1.5G. The sphere is far smaller than the wavelength, and a value for a range is a mean over photon energy.", "r²SCAN puts the filled d bands of Cu and Au too high, so any transitions from them begin too low, in a true metal by some tenths of an eV.", "The lowest plasmon is taken as the first energy at which ε₁ rises through zero with an ε₂ under 2, or under 5 if that zero is sharp. The strongest peak of energy loss can lie far higher. Over 8 eV ε₁ often grazes zero, so the plasmon can be many eV wide, and another zero could have counted. Its energy hasn't been tested against measurement."], "structure": {"cell": {"a": 4.388, "c": 24.792}, "sites": [["Cu", "6c", 0, 0, 0.2596], ["Au", "6c", 0, 0, 0.1095], ["Au", "6c", 0, 0, 0.3709], ["Ga", "3a", 0, 0, 0], ["Sb", "3b", 0, 0, 0.5]], "relaxed_in": "r²SCAN", "starting_structure": "a calculated one from the Alexandria database"}, "values": {"unscreened_plasma_energy_of_free_electrons_eV": 6.06, "least_unscreened_plasma_energy_over_polarisations_eV": 5.74, "polarisation_of_plasmon_and_onset": "none, as they are those of the mean ε", "lowest_plasmon_eV": 11.86, "interband_onset_eV": null, "reflectance_percent": {"450 nm": 62, "550 nm": 70, "633 nm": 72, "650 nm": 73}, "permittivity_at_633_nm": {"ε1": -16, "ε2": 19}, "interband_ε2": {"0.5 eV": 68, "0.75 eV": 81, "1 eV": 68, "1.25 eV": 38, "1.5 eV": 29, "2 eV": 18, "3 eV": 11, "5 eV": 5.7}, "plasmonic_quality_−ε1/ε2_at_633_nm": 0.84, "colour_CIELAB": {"L*": 87, "a*": -1, "b*": 6, "C*": 6}, "sunlight_absorbed_by_an_opaque_piece_percent": 28, "daylight_through_a_10_nm_film_percent": 23, "width_of_hyperbolic_range_eV": 0.0, "absorption_of_a_small_sphere_in_water_um2_per_um3": {"400 to 700 nm": 15, "700 to 1350 nm": 3.1}, "mean_interband_ε2_from_800_to_2500_nm": 58}, "ground_state": {"method": "r²SCAN", "program": "dft", "energy_above_hull_meV_per_atom": 125, "magnetic_order": "none"}, "notes_on_the_results": {"notes": ["The free electrons' plasma energy is 6.06 eV (6.2 across c and 5.7 along c). With the transitions between bands, the lowest plasmon lies at 11.86 eV, where the mean ε₁ rises through zero and ε₂, with the free electrons' part, is 1.6.", "Up to 8 eV, the mean ε₂ of the transitions between bands has a local peak of 83 at 0.8 eV. It is already over 1 at 0.3 eV, the lowest energy that is looked at, so no onset is given. A clear window, in which it stays under 1 just above the plasmon, is looked for only where the plasmon lies under 5 eV.", "At 633 nm, by axis, ε is −11 + 21i across c and −26 + 16i along c. Depending on the polarisation, it reflects 66% across c and 82% along c, a contrast of 16 points.", "The absorption of a small sphere of it in water has no strong, clear peak between 0.5 and 5 eV, but rises to 93 μm² per μm³ by 5 eV. The sphere's plasmon needs ε₁ near −3.5 and a small ε₂."]}, "run_times": {"this_property": ["r²SCAN single point with independent-particle optics (8 atoms, 500 k-points, 115 bands, k·p interpolation between the k-points): 63 s on 4 vCPUs (AMD EPYC)."]}}